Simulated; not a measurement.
{"formula": "SrTb2Fe2O7", "space_group": "P4_2/mnm", "property": "relaxed structure and formation energy", "method": {"name": "r²SCAN+U (U = 2.5 eV on Fe)", "program": "our DFT code", "known_error": "On oxides and halides with a U in our tests, it missed measured formation enthalpies by 0.03 eV per atom and volumes by 1% on average. Its competing phases and elements may have used any of our builds. Put on one zero, their energies agreed within 0.13 meV per atom in nine of ten, but about one magnetic run in fifty ended in another state."}, "notes": ["A learned potential took the relaxation's first steps, and DFT finished it. No distortion of lower symmetry was looked for, except any that an order of spins or orbitals brings, so the crystal may be unstable against one.", "The hull is built from a list of measured and predicted phases of these elements, in the same method. Most of those were relaxed by a learned potential and then loosely by DFT, which in a few left the potential's cell as it was.", "The energies of the metals with a U, and of O₂, F₂ and Cl₂, each have a shift that is fitted to measured formation enthalpies.", "A label such as O1 counts that element's sites, in the structure's order.", "Our list of phases has no other structure of this formula, so none was compared.", "Tb is calculated as trivalent, with its 4f electrons held in the core, so their moment and levels are left out. Its PAW file is pslibrary's, regenerated with an added f projector that was set by agreement with VASP.", "Holding 4f in the core leaves false steps in formation energy from one lanthanide to the next. In our tests against measurement, and relative to La₂O₃, the sesquioxides in plain r²SCAN are bound too weakly by 0.4 eV for each Pr, 0.25 for Nd and 0.1 for Sm, and too strongly by up to 0.1 for Tb to Er and 0.2 for Tm. Gd's and Lu's, with 4f in the valence, are 0.15 and 0.2 too weak on that scale. The steps are smaller in alloys. The energy above the hull mostly cancels these steps. A frozen 4f shell overstates the lanthanides' contraction. In our r²SCAN tests against measured cells, insulators' volumes were typically 2% too large with Pr or Nd and 1 to 2% too small with Dy to Tm, against 0.5% too large with Y, La or Lu. Tb's filled 4f level can really lie above the anions' bands, and narrow the gap greatly. Tb₂O₃'s measured optical gap is 3.8 eV (quoted by Gillen et al., arXiv:1208.0503), while in our test HSE06 gave 5.1 with Tb's 4f shell frozen.", "In our tests on oxides, the gap in r²SCAN with a U missed measured ones by 0.5 eV on average, and was about as often too wide as too narrow.", "r²SCAN+U can choose the wrong magnetic order, or give one to a crystal that really has none."], "structure": {"cell": {"a": 5.514, "c": 19.5}, "sites": [["Sr", "4f", 0.2396, 0.2396, 0], ["Tb", "8j", 0.2235, 0.2235, 0.183], ["Fe", "8j", 0.2411, 0.2411, 0.4006], ["O", "4e", 0, 0, 0.091], ["O", "4e", 0, 0, 0.3713], ["O", "4g", 0.2918, 0.7082, 0], ["O", "8h", 0, 0.5, 0.1105], ["O", "8j", 0.3118, 0.3118, 0.2899]], "relaxed_in": "r²SCAN+U (U = 2.5 eV on Fe)", "before_relaxation": {"source": "a calculated one from the Materials Project", "space_group": "P4_2/mnm", "cell": {"a": 5.592, "c": 19.608}, "sites": [["Sr", "4f", 0.2407, 0.2407, 0], ["Tb", "8j", 0.2228, 0.2228, 0.1834], ["Fe", "8j", 0.2417, 0.2417, 0.3991], ["O", "4e", 0, 0, 0.0902], ["O", "4e", 0, 0, 0.3689], ["O", "4g", 0.2951, 0.7049, 0], ["O", "8h", 0, 0.5, 0.1125], ["O", "8j", 0.3144, 0.3144, 0.2896]]}}, "values": {"formation_energy_eV_per_atom": -2.94, "energy_above_hull_meV_per_atom": 0, "band_gap_eV": 2.85, "gap_is_direct": false, "least_direct_gap_eV": 2.95, "density_g_per_cm3": 7.05, "volume_Å3_per_atom": 12.35, "magnetic_order_without_4f_moments": "antiferromagnetic", "kind_of_order_is_decided_in_this_method": true, "net_moment_without_4f_moments_μB_per_formula_unit": 0.0, "dimensions_of_bonding": 3, "is_polar": false, "nearest_neighbours_Å": {"Fe–O": 1.95, "Tb–O": 2.19, "Sr–O": 2.58}, "neighbours": {"Sr": "12 O at 2.58 to 3.23 Å [distorted SrO₁₂ cuboctahedron]", "Tb": "7 O at 2.19 to 2.50 Å [2 more O at 3.29 Å]", "Fe": "6 O at 1.95 to 2.23 Å [FeO₆ octahedron, uneven bonds, angles 80 to 99°]", "O1": "2 Fe at 2.03 Å (171° apart), 2 Tb at 2.50 Å and 2 Sr at 2.58 Å", "O2 and O4": "2 Fe at 1.96 to 1.97 Å (146 to 167° apart), 2 Tb at 2.40 to 2.42 Å and 2 Sr at 2.91 to 3.23 Å", "O3": "2 Fe at 1.95 Å (165° apart) and 4 Sr (2 at 2.60 and 2 at 2.94 Å)", "O5": "3 Tb (1 at 2.19 and 2 at 2.34 Å) and 1 Fe at 2.23 Å"}, "shortest_distances_of_other_pairs_Å": {"Tb–Fe": 3.13, "Sr–Fe": 3.36, "Tb–Tb": 3.49, "Sr–Tb": 3.57, "Sr–Sr": 3.74, "Fe–Fe": 3.76}, "lowest_mixture_of_other_formulas": [{"formula": "TbFeO3", "space_group": "Pnma", "share_of_atoms": 0.417, "formation_energy_eV_per_atom": -2.89, "structure_is_from": "the Materials Project"}, {"formula": "Sr2Fe2O5", "space_group": "Ima2", "share_of_atoms": 0.375, "formation_energy_eV_per_atom": -2.415}, {"formula": "Tb2O3", "space_group": "Ia-3", "share_of_atoms": 0.208, "formation_energy_eV_per_atom": -3.96, "structure_is_from": "the Materials Project"}], "energy_above_that_mixture_meV_per_atom": -5}, "measured": ["Measured: volume 12.42 Å³/atom (diffraction)."], "notes_on_the_results": {"notes": ["Through its 12 O, Sr shares faces with 4 Sr, 2 Tb and 8 Fe, and corners with 4 Sr and 8 Tb. Through its 7 O, Tb shares faces with 1 Sr, 1 Tb and 2 Fe, edges with 2 Fe, and corners with 4 Sr, 7 Tb and 1 Fe. Through its 6 O, Fe shares faces with 4 Sr and 2 Tb, edges with 2 Tb, and corners with 1 Tb and 5 Fe (Fe–O–Fe 146 to 171°).", "The formation energy is relative to fcc Sr (ferromagnetic in r²SCAN, unlike the real metal; the moments lower that metal by about 8 meV per Sr atom), hcp Tb (taken without spin, though weak 5d moments would lower that metal by about 20 meV per atom in r²SCAN with 4f frozen), Fe's fitted energy and O₂'s fitted energy.", "The relaxed crystal is itself among the listed phases, one from the Materials Project, and the Materials Project or the COD lists a sample in its space group.", "Occupations of the d shells' natural orbitals, out of 1 for each spin, with U = 2.5 eV on Fe: Fe, majority 1.00 × 3, 0.99, 0.98 and minority 0.29, 0.26, 0.11 × 2, 0.10.", "The band gap is indirect, from R to Γ. The least direct gap lies at R."]}, "run_times": {"relaxation_and_ground_state": ["The learned potential PET-OMat, first guess at the structure, which DFT may not use (48 atoms): 11 s on 4 vCPUs (AMD EPYC).", "Our DFT code, r²SCAN+U single point (48 atoms, 16 k-points, spin-polarised): 37 s on 4 vCPUs (AMD EPYC).", "Our DFT code, r²SCAN+U single point, 29 runs (spin-polarised): from 13 s (48 atoms, 32 k-points, light settings) to 52 s (96 atoms, 16 k-points, light settings) on 16 vCPUs (AMD EPYC), summing to 14 min.", "Our DFT code, r²SCAN+U relaxation, 2 runs (48 atoms, spin-polarised): 38 s (32 k-points, 6 steps) and 39 s (16 k-points, 7 steps) on 16 vCPUs (AMD EPYC).", "Our DFT code, r²SCAN+U single point (48 atoms, 32 k-points, light settings): 60 s on 4 vCPUs (AMD EPYC).", "Our DFT code, r²SCAN+U single point with band energies, 2 runs (48 atoms, 64 k-points, spin-polarised): 46 s (bands at 15 k-points) and 57 s (bands at 46 k-points) on 16 vCPUs (AMD EPYC).", "Together these used 4.8 vCPU-hours."]}}